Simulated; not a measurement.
{"formula": "TlCr3O8", "space_group": "C2/m", "property": "Bader charges", "method": {"name": "r²SCAN+U (U = 1 eV on Cr), with Bader's analysis of the density", "program": "our DFT code", "known_error": "In our tests on over 100 crystals, our DFT code's and VASP's mean charges of an element differed by 0.01 e in the median, and by about 0.3 e at most, in perchlorates, where our DFT code's match a calculation with all the electrons."}, "notes": ["Sites are numbered by element in the order of the structure's list, and are given only where an element's atoms differ by 0.05 e or more.", "A Bader charge is not an oxidation state: in a salt it's usually smaller, and in an alloy it also counts how the atoms share the space.", "Our own script averages the atoms' charges, and gives any maximum of the density on a bond between two like atoms of a non-metal or metalloid to those atoms.", "The values leave out spin–orbit coupling.", "The remaining notes are on the crystal's structure and ground state.", "In our tests on oxides, the gap in r²SCAN with a U missed measured ones by 0.5 eV on average, and was about as often too wide as too narrow.", "r²SCAN+U can choose the wrong magnetic order, or give one to a crystal that really has none."], "values": {"mean_charges_e": {"Tl": 0.92, "Cr": 2.14, "O": -0.92}, "charges_of_unlike_sites_e": {"Cr1": 2.0, "Cr2": 2.21, "O1": -0.9, "O2": -0.81, "O3": -0.98}, "mean_basin_volumes_Å3": {"Tl": 28.6, "Cr": 7.4, "O": 15.8}}, "structure": {"cell": {"a": 8.621, "b": 5.455, "c": 7.803, "beta": 95.6}, "sites": [["Tl", "2a", 0, 0, 0], ["Cr", "2c", 0, 0, 0.5], ["Cr", "4i", 0.3749, 0, 0.7005], ["O", "4i", 0.2243, 0, 0.5558], ["O", "4i", 0.3235, 0, 0.892], ["O", "8j", 0.0182, 0.249, 0.3228]], "relaxed_in": "r²SCAN+U (U = 1 eV on Cr)", "starting_structure": "a calculated one from the Materials Project"}, "ground_state": {"method": "r²SCAN+U", "program": "our DFT code", "energy_above_hull_meV_per_atom": 0, "magnetic_order": "antiferromagnetic"}, "notes_on_the_results": {"notes": ["The basins leave out 3% of the cell, where the density is under 0.001 electrons per bohr³."]}, "run_times": {"this_property": ["Our DFT code, r²SCAN+U single point with Bader charges (24 atoms, 120 k-points, spin-polarised): 62 s on 16 vCPUs (Intel Xeon)."]}}